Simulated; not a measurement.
{"formula": "Sr2PtAu3", "space_group": "Pmm2", "property": "electric field gradients and quadrupole couplings", "method": {"name": "r²SCAN", "program": "dft", "known_error": "These runs use's own PAW data, which differ from the ground state's."}, "notes": ["The gradients are for atoms at rest. Vzz is the tensor's principal value of largest size. A coupling is the size of eQVzz/h, for the isotope's tabulated quadrupole moment Q (Stone, IAEA, INDC(NDS)-0833, 2021). A site's number counts its element's sites in the structure's order.", "Spin–orbit coupling is left out, which can move the gradients at and beside Pt and Au. In our tests it moved some heavy elements' by next to nothing, and Bi's in Bi₂Se₃ by over half.", "We haven't compared a gradient at Pt with measurement, so the known error doesn't cover it."], "caution": "Some of these results are doubtful; see the notes after them.", "values": {"sites": {"Sr1": {"Vzz_1e21_V_per_m2": 1.66, "asymmetry": 0.95, "isotope": "87Sr", "quadrupole_coupling_size_MHz": 12.2, "highest_NQR_line_MHz": 1.88}, "Sr2": {"Vzz_1e21_V_per_m2": 2.06, "asymmetry": 0.57, "isotope": "87Sr", "quadrupole_coupling_size_MHz": 15.2, "highest_NQR_line_MHz": 2.46}, "Pt": {"Vzz_1e21_V_per_m2": 15.5, "asymmetry": 0.09}, "Au1": {"Vzz_1e21_V_per_m2": 26.4, "asymmetry": 0.39, "Vzz_axis": "along a", "isotope": "197Au", "quadrupole_coupling_size_MHz": 349, "highest_NQR_line_MHz": 179}, "Au2": {"Vzz_1e21_V_per_m2": 30.8, "asymmetry": 0.28, "Vzz_axis": "along a", "isotope": "197Au", "quadrupole_coupling_size_MHz": 407, "highest_NQR_line_MHz": 206}, "Au3": {"Vzz_1e21_V_per_m2": 26.6, "asymmetry": 0.16, "Vzz_axis": "along a", "isotope": "197Au", "quadrupole_coupling_size_MHz": 352, "highest_NQR_line_MHz": 177}}}, "structure": {"cell": {"a": 3.991, "b": 4.641, "c": 8.119}, "sites": [["Sr", "1a", 0, 0, 0], ["Sr", "1b", 0, 0.5, 0.4743], ["Pt", "1c", 0.5, 0, 0.3174], ["Au", "1c", 0.5, 0, 0.6447], ["Au", "1d", 0.5, 0.5, 0.1565], ["Au", "1d", 0.5, 0.5, 0.8209]], "relaxed_in": "r²SCAN", "starting_structure": "a calculated one from the Alexandria database"}, "ground_state": {"method": "r²SCAN", "program": "dft", "energy_above_hull_meV_per_atom": 63, "magnetic_order": "none"}, "notes_on_the_results": {"notes": ["By Löwdin's projections in the DFT code, Au1's d orbitals hold 9.73 electrons, and dxy + dx²−y² − (dxz + dyz)/2 − dz² is −0.03, with z along the axis of Vzz; Au2's d orbitals hold 9.70 electrons, and dxy + dx²−y² − (dxz + dyz)/2 − dz² is −0.03, with z along the axis of Vzz; Au3's d orbitals hold 9.75 electrons, and dxy + dx²−y² − (dxz + dyz)/2 − dz² is −0.02, with z along the axis of Vzz. These counts move charge from anions to cations, so they compare only between sites with like neighbours, and to about 0.03 electron. A positive imbalance makes Vzz more positive, but uneven p orbitals, which aren't counted, often outweigh it.", "The gradient at Pt is what is left of large parts that cancel.", "The gradient at Au1, Au2 and Au3 is less sure than the known error says. Those of linear gold(I) were 11 to 38% too small, and those of square-planar gold(III) up to 1.9 mm/s off, most of all where the measured one is near zero.", "At Sr1, Sr2 and Pt, a coarser mesh of k-points may change the gradient by up to a quarter, or by 0.04 × 10²¹ V/m² where it is small.", "Where the asymmetry is near 1, Vzz's sign and axis say little."]}, "run_times": {"this_property": ["r²SCAN single point with electric field gradients (6 atoms, 2,688 k-points): 2.7 min on 4 vCPUs (Intel Xeon).", "r²SCAN single point with electric field gradients on a coarser k-mesh as a check (6 atoms, 1,296 k-points): 90 s on 4 vCPUs (Intel Xeon).", "r²SCAN single point (6 atoms, 576 k-points): 60 s on 4 vCPUs (Intel Xeon).", "Together these used 21 vCPU-minutes."]}}